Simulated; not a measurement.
{"step": "Al(N(CH3)2)2Cl* → Al(N(CH3)2)2* + Cl*", "face": "Ni₂Al₃(10-11)", "about": "Part of a network of reactions for the thermal atomic layer deposition of Ni2Al3 on itself. The slab was cut from the crystal at rev-vdW-DF2's lattice (a = 4.023, c = 4.895 Å), and is 8.5 Å thick, with its lowest 56% of atoms held and Al outermost. In rev-vdW-DF2 it had the lowest surface energy of 27 endings of 9 low-index faces that aren't polar, each in its smallest cell, at chemical potentials midway between those of the film's equilibria with its two neighbouring solids. In rev-vdW-DF2's tests of this slab with Cl, CO and an adatom, a finer k-mesh than the energies' moved an energy of adsorption by up to 0.01 eV (0.9%), a wider cell (where the site was the same) by 0.01 eV (0.9%), and more held layers by 0.04 eV (2.9%), where the percentages are of those energies' mean size.", "method": "Plane-wave PAW DFT in our DFT code. rev-vdW-DF2 made the structures and vibrations, from starts that learned potentials proposed, and r²SCAN+rVV10, optB88-vdW and RPBE are single points on those structures. optB88-vdW is close kin to rev-vdW-DF2, so their agreement shows little, and RPBE has no dispersion, so it binds large fragments too weakly. A star marks what is adsorbed. Each fragment is alone in its cell on a clean face, where a film that grows is crowded and rough. Energies are electronic, with no zero-point energy unless they say so. The slab is Al60Ni30, with its lowest 50 atoms held, in a cell of 1.21 nm² by 27.5 Å, with a dipole correction. Its k-mesh is 2×2 shifted for structures and 3×3 for energies, which are extrapolated from a Gaussian smearing of 0.2 eV. Each energy had a search for lower electronic states. rev-vdW-DF2's also tested for a magnet, and the other methods have spin only where it found one. Wavenumbers are with the slab held still, so by the reduced mass the stretch of a bond to one of its atoms is too low, by up to about half where that atom is much the lighter. Reactants and products are each at their lowest found, and apart, from runs that aren't among those timed here. Free molecules and solids were relaxed in rev-vdW-DF2 too, in cells and meshes of their own, and each method has one cutoff for them and the slab. Atoms count as bonded within 1.22 times the sum of their covalent radii plus 0.1 Å, and hollows of different stacking aren't told apart.", "search": "The learned potential PET-MAD began 18 scans and 40 guesses with the bonds half made, and refined the lowest, which it also tried at 24 other places. Another learned potential climbed from 32 copies of the lowest tops. DFT tried 4 of the lowest paths, and a lower one may exist. Moves between sites and conformers are taken to be faster than the step. One calculator jumped between all these structures, which is the likely cause of any warning on its trajectory's energy.", "known_errors": ["Against 15 barriers of small molecules on Ru, Rh, Ir and NiAl, derived from measurements (three are those of functionals that match molecular beams, one of them RPBE), the mean absolute error was 0.41 eV (46% of the mean size) in rev-vdW-DF2, 0.50 (55%) in r²SCAN+rVV10, 0.35 (39%) in optB88-vdW and 0.16 (18%) in RPBE. On average rev-vdW-DF2 put the 7 from the gas 0.56 eV (77%) too low, the 5 splittings on the surface 0.29 eV (31%) too low and the 3 recombinations 0.28 eV (22%) too high. In rev-vdW-DF2, 29 differences between them of over 0.2 eV (0.87 on average) were 58% off, and 86% had the right sign. So rev-vdW-DF2 missed our pass mark (0.2 eV and 25%, with differences under 50% off and 85% right in sign). RPBE met it. Trends between faces are barely tested. No measured case had a halogen, a precursor or a large ligand, or was on Mo or a silicide.", "In all 26 whole reactions that were checked against tabulated enthalpies (of metal halides, carbonyls and RuO₄), all four methods put the way from the gaseous precursor to the film too far uphill, by a mean 1.6 to 1.9 eV a molecule (47% to 57% of the mean size). Their spread doesn't show this error, and how it's shared among the steps is unknown.", "A random 162 steps were searched again on PET-MAD alone, about three times as hard and from another seed. In rev-vdW-DF2 its top was over 0.1 eV lower (about 14% of a typical barrier) in 24, and that much higher in 11. Only 10 of the lower ones were converged saddles that lead to the products, and those were at most 0.5 eV lower.", "As a test of the program alone, VASP made r²SCAN+rVV10 single points on the same structures for 1099 steps of smaller fragments without spin. Its barriers differed from our DFT code's by a mean 0.004 eV (0.6% of their mean size), and by at most 0.03."], "outcome": "The top is a saddle that was converged on DFT's forces, with a negative curvature along its mode. DFT relaxations from its two sides gave the structures before and after it. Those could stop at 0.05 eV/Å, so either may be a shelf and no true minimum.", "top_above_the_reactants_eV": {"rev-vdW-DF2": 1.02, "r²SCAN+rVV10": 1.1, "optB88-vdW": 1.02, "RPBE": 0.73, "range": "0.37 eV, 38% of their mean size (0.08 eV without RPBE)"}, "top_above_the_free_molecule_eV": {"rev-vdW-DF2": -2.36, "r²SCAN+rVV10": -2.47, "optB88-vdW": -2.46, "RPBE": -1.17, "range": "1.30 eV, 61% of their mean size (0.11 eV without RPBE)", "signs": "agree"}, "reaction_energy_eV": {"rev-vdW-DF2": 0.34, "r²SCAN+rVV10": 0.33, "optB88-vdW": 0.43, "RPBE": 0.3, "range": "0.13 eV, 37% of their mean size (0.10 eV without RPBE)", "signs": "agree"}, "rates": {"about": "By transition-state theory, at kT/h over the highest in free energy of the top and the two sides, with no tunnelling, diffusion or count of equivalent paths. Where two fragments meet, a constant is per site, and is to be multiplied by both coverages. The adsorbate's atoms vibrate harmonically on a rigid slab, with imaginary modes and those under 50 cm⁻¹ raised to that, which understates the entropy of what is loosely bound.", "°C": [200, 300, 400], "forward": {"rev-vdW-DF2_zero_point_change_to_the_top_eV": -0.06, "rev-vdW-DF2_prefactor_over_the_top_at_300_°C_per_s": "1.4e+14", "log10_rate_constant_per_s": {"rev-vdW-DF2": [3.9, 5.7, 7.0], "r²SCAN+rVV10": [2.9, 5.0, 6.4], "optB88-vdW": [3.8, 5.7, 7.0], "RPBE": [6.9, 8.2, 9.2], "range": [4.0, 3.2, 2.8], "range_without_RPBE": [1.0, 0.7, 0.6]}}, "backward": {"rev-vdW-DF2_zero_point_change_to_the_top_eV": -0.03, "rev-vdW-DF2_prefactor_over_the_top_at_300_°C_per_s": "7.8e+13", "log10_rate_constant_per_s": {"rev-vdW-DF2": [6.9, 8.2, 9.1], "r²SCAN+rVV10": [5.9, 7.3, 8.3], "optB88-vdW": [7.9, 9.0, 9.7], "RPBE": [9.6, 10.4, 10.9], "range": [3.7, 3.1, 2.6], "range_without_RPBE": [2.0, 1.7, 1.4]}}, "from_the_gas": {"about": "Of an ideal gas that is trapped at every collision, and then either leaves or takes this step, on 15 sites a nm².", "collisions_per_site_and_s_at_10_Pa": [6600.0, 6000.0, 5500.0], "log10_chance_per_collision": {"rev-vdW-DF2": [0.0, 0.0, 0.0], "r²SCAN+rVV10": [0.0, 0.0, 0.0], "optB88-vdW": [0.0, 0.0, 0.0], "RPBE": [0.0, 0.0, 0.0], "range": [0.0, 0.0, 0.0], "range_without_RPBE": [0.0, 0.0, 0.0]}}}, "in_rev-vdW-DF2": {"apart": {"Al(N(CH3)2)2Cl*": "Al to 3 Al; N to 1 Al (×2)", "Al(N(CH3)2)2*": "Al to 3 Al and 1 Ni; N to 1 Al (×2)", "Cl*": "Cl to 2 Al"}, "along_the_path": {"before": {"eV_against_the_top_on_the_structures_mesh": -0.12, "parting_Al1–Cl20_Å": 2.4, "bonded": "Al to 2 Al; N to 1 Al; Cl to 1 Al"}, "top": {"eV_against_the_top_on_the_structures_mesh": 0.0, "parting_Al1–Cl20_Å": 3.18, "bonded": "Al to 2 Al; N to 1 Al; Cl to 1 Al"}, "after": {"eV_against_the_top_on_the_structures_mesh": -0.27, "parting_Al1–Cl20_Å": 5.83, "bonded": "Al to 4 Al; N to 1 Al; Cl to 2 Al"}}, "at_the_top": {"bonds_to_the_slab_Å": {"Al1–Al(s)": [2.51, 2.95], "N6–Al(s)": [2.05], "Cl20–Al(s)": [2.24]}, "own_bonds_Å": {"Al1–N6": 1.98, "C2–N6": 1.49, "N6–C7": 1.49, "Al1–N15": 1.8, "C11–N15": 1.45, "N15–C16": 1.45}, "bader_charge_e": -1.43, "bader_charges_e": {"Al1": 1.13, "C2": 0.28, "N6": -1.5, "C7": 0.28, "C11": 0.36, "N15": -1.41, "C16": 0.35, "Cl20": -0.85}, "work_function_eV": {"clean": 3.87, "with_it": 3.65}, "largest_move_of_a_slab_atom_Å": 0.41, "wavenumbers_cm-1": "62i 39 55 63 70 79 96 131 163 174 195 206 216 232 247 252 265 277 287 355 378 456 496 637 877 969 1005 1052 1074 1076 1079 1122 1134 1156 1193 1256 1382 1392 1406 1410 1412 1416 1422 1426 1436 1447 1450 1467 2853 2859 2881 2891 2892 2894 2950 2953 2959 2984 2992 3000", "structure_Å": "Al1 0.00 0.00 2.31; C2 2.80 -0.23 2.91; H3 2.61 -1.26 2.58; H4 2.70 -0.19 4.00; H5 3.84 0.03 2.64; N6 1.84 0.71 2.26; C7 2.07 2.05 2.86; H8 1.38 2.79 2.42; H9 1.89 2.03 3.95; H10 3.11 2.38 2.68; C11 0.04 -0.34 5.21; H12 0.87 0.37 5.14; H13 0.40 -1.23 5.76; H14 -0.75 0.13 5.84; N15 -0.48 -0.69 3.90; C16 -1.64 -1.56 3.99; H17 -2.03 -1.77 2.98; H18 -1.38 -2.53 4.46; H19 -2.46 -1.10 4.58; Cl20 -1.28 2.91 2.46; Al(s) -0.91 0.11 -0.03; Al(s) 1.95 0.71 0.21; Al(s) -1.43 2.82 0.22"}}, "notes": ["No barrier was sought between the gas and its adsorbed state."], "run_times": ["a search for a fragment's poses with the learned potential PET-MAD (110 atoms): 804 s on 16 vCPUs (AMD EPYC).", "a search for a step's saddles with the learned potential PET-MAD (110 atoms): 602 s on 16 vCPUs (AMD EPYC).", "rev-vdW-DF2 search for a saddle and its ends in our DFT code, with the learned potential PET-MAD choosing the steps, 2 runs (110 atoms): 413 to 1,890 s each on 16 vCPUs (AMD EPYC, Intel Xeon).", "rev-vdW-DF2 relaxation of a slab in our DFT code (90 atoms): 31 s on 16 vCPUs (AMD EPYC).", "rev-vdW-DF2 single point on a slab in our DFT code, with a search for lower electronic states, 3 runs (90 to 110 atoms): 22 to 631 s each on 16 vCPUs (AMD EPYC, Intel Xeon).", "r²SCAN+rVV10 single point on a slab in our DFT code, with a search for lower electronic states, 2 runs (90 to 110 atoms): 209 to 292 s each on 16 vCPUs (Intel Xeon).", "optB88-vdW single point on a slab in our DFT code, with a search for lower electronic states, 2 runs (90 to 110 atoms): 51 to 123 s each on 16 vCPUs (AMD EPYC, Intel Xeon).", "RPBE single point on a slab in our DFT code, with a search for lower electronic states, 2 runs (90 to 110 atoms): 34 to 205 s each on 16 vCPUs (AMD EPYC, Intel Xeon).", "searches for saddles and their ends with a learned potential, and not DFT (110 atoms): 26 s on one shared H100.", "rev-vdW-DF2 force constants of an adsorbate by finite differences in our DFT code, 4 runs (110 atoms): 420 to 633 s each on 16 vCPUs (AMD EPYC, Intel Xeon)."]}